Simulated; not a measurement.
{"formula": "Zn2BeO3", "space_group": "Imm2", "property": "point defect", "of": {"defect": "O vacancy", "site": ["O", "2b", 0, 0.5, 0.298]}, "method": {"name": "HSE06 supercell at one k-point, with the atoms held where r²SCAN left them after a search in PBEsol, and corrected for its size", "program": "VASP 6.6.1, with our DFT code for the band gap and the permittivities, and pydefect 0.10.1 for the correction", "known_error": "Seven anion vacancies' levels were 0.5 eV from measured ones on average."}, "notes": ["The remaining notes are on the crystal's structure and ground state.", "The gap of an oxide of Zn, Cd, In or tetravalent Sn in r²SCAN is often half the real one."], "caution": "Some of these results are doubtful; see the notes after them.", "structure": {"cell": {"a": 2.985, "b": 9.104, "c": 4.371}, "sites": [["Zn", "4d", 0, 0.3382, 0], ["Be", "2a", 0, 0, 0.0028], ["O", "2b", 0, 0.5, 0.298], ["O", "4d", 0, 0.1483, 0.2114]], "relaxed_in": "r²SCAN", "starting_structure": "a calculated one from the Alexandria database"}, "values": {"host_band_gap_eV": 3.57, "stable_charges": [2, 1, 0], "further_charges_may_be_stable": true, "transition_levels": [{"charges": "+2/+1", "above_valence_band_eV": 2.1, "below_conduction_band_eV": 1.47}, {"charges": "+1/0", "above_valence_band_eV": 2.16, "below_conduction_band_eV": 1.41}]}, "ground_state": {"method": "r²SCAN", "program": "our DFT code", "energy_above_hull_meV_per_atom": 64, "magnetic_order": "none"}, "notes_on_the_results": {"notes": ["Charges from +2 to 0 were calculated, in a supercell of 96 atoms whose images lie 10.6 Å apart. There, at one mean-value k-point, away from Γ, VASP relaxed eight defect structures with PBEsol, and then, with r²SCAN, the best at each charge that the defect held. A relaxation stops, often at its first step in the second functional, once it is predicted to gain under 4 meV more in the first or 8 meV in the second, and that gain is counted. One that runs out of steps may have up to 50 meV left. The size correction (after Kumagai and Oba) uses a static permittivity of 8.0 to 10.5 by axis. Of two sites it is on the one that is lowest at a charge of +2, by 0.36 eV in PBEsol. Its other charges were started only there, and on another site its levels may differ.", "VASP then ran HSE06 on three of the defect's structures and on the perfect cell, with the atoms held. Those are the states that were stable in r²SCAN or might become so, and the hybrid hasn't tested any other charge. The valence-band top is the perfect cell's highest level, moved by r²SCAN's step from its k-point to the true top, and the gap of 3.6 eV is HSE06's by our DFT code.", "As the Fermi level rises through the gap, the defect's charge goes from +2 to +1, then 0. (+2/+1) lies 2.10 eV above the valence-band top and 1.47 eV below the conduction-band bottom. (+1/0) lies 2.16 eV above the valence-band top and 1.41 eV below the conduction-band bottom. No negative state was found to be stable in the gap.", "Counting from the valence-band top, the study from r²SCAN's energies, in the same gap, has (+2/+1) at 2.04 eV; (+1/0) at 2.14 eV.", "At a charge of +2, its 2 nearest Be (at first 1.74 Å away) move about 0.5 Å outwards, and its 2 nearest Zn (at first 1.97 Å away) move about 0.4 Å outwards. At a charge of +1, with one unpaired electron and 45% of the atoms' spin on two Zn, its 2 nearest Be (at first 1.74 Å away) move about 0.45 Å outwards, and its 2 nearest Zn (at first 1.97 Å away) move about 0.05 Å inwards. At a charge of 0, its 2 nearest Be (at first 1.74 Å away) move about 0.35 Å outwards, and its 2 nearest Zn (at first 1.97 Å away) move about 0.3 Å inwards.", "No run was made at a negative charge, since the search stops where PBEsol shows no level of the defect's own for more electrons, so such a state isn't ruled out.", "The charge +1 is stable by only 0.03 eV, which is within this method's error, so it may not be stable at all. HSE06 often makes so wide a gap too narrow, by a few tenths of an eV or, in the widest, by over 2 eV, so levels may lie further from one edge or both than is given, and one just inside the true gap may be missed."]}, "run_times": {"this_property": ["Our DFT code, r²SCAN single point (6 atoms, 144 k-points): 5 s on 4 vCPUs (Intel Xeon 6975P-C).", "Our DFT code, HSE06 single point (6 atoms, 144 k-points): 10 s on 16 vCPUs (AMD EPYC).", "Our DFT code, r²SCAN single point with band energies (6 atoms, 384 k-points, bands at 4 k-points): 4 s on 4 vCPUs (AMD EPYC).", "Our DFT code, r²SCAN DFPT Γ-point phonons, permittivity and Born charges with their ground state (6 atoms, 243 k-points, further k-points of its own for the field's response): 36 s on 4 vCPUs (Intel Xeon 6975P-C).", "pydefect, finite-size charge corrections, 9 runs: 2 to 3 s each on 4 vCPUs (AMD EPYC), summing to 24 s.", "Its runs, timed or not, include those on the perfect crystal, and the semilocal search for the defect's structures."]}}